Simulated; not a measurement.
{"formula": "RaSc2F8", "space_group": "C2", "property": "spin–orbit splittings at the band edges", "method": {"name": "r²SCAN with spin–orbit coupling", "program": "dft", "known_error": "In our tests on 11 semiconductors with no atom heavier than tellurium, r²SCAN's split-off energies were typically 5% under the measured ones (in Carrier and Wei, arXiv:cond-mat/0403409), while its gaps are usually too narrow, and its spin splittings have had only one test against measurement (Sakano et al., arXiv:1205.3005)."}, "notes": ["The bands, and so the gap, were made self-consistent with spin–orbit coupling, with no atom moved.", "Coordinates of k are in the reciprocal axes of the conventional cell.", "The remaining notes are on the crystal's structure and ground state.", "Nearly all the compounds of Ra from which the hull is built are copies of like elements' compounds, so a missing competing phase is likelier than usual.", "The gap of a halide in r²SCAN is typically 25 to 35% too narrow, by our tests."], "structure": {"cell": {"a": 14.378, "b": 4.867, "c": 4.936, "beta": 99.56}, "sites": [["Ra", "2a", 0, 0, 0], ["Sc", "4c", 0.1932, 0.6405, 0.7146], ["F", "4c", 0.0884, 0.4714, 0.8671], ["F", "4c", 0.0985, 0.8884, 0.5155], ["F", "4c", 0.2014, 0.3708, 0.4127], ["F", "4c", 0.2037, 0.9181, 0.0371]], "relaxed_in": "r²SCAN", "starting_structure": "a guess, made by putting other elements into another crystal's structure, with its cell estimated from like compounds, by learned potentials and a fit to DFT's volumes"}, "values": {"r²SCAN_gap_without_the_coupling_eV": 7.11, "r²SCAN_gap_with_the_coupling_eV": 7.08, "valence_top_at": "near k = (0.29, 0, 0.37)", "conduction_bottom_at": "near k = (0.56, 0, −0.31)", "valence_spin_splitting_meV": 28, "valence_spin_splitting_coefficient_α_eV_Å": 0.1, "conduction_spin_splitting_meV": 10}, "ground_state": {"method": "r²SCAN", "program": "dft", "energy_above_hull_meV_per_atom": 0, "magnetic_order": "none"}, "notes_on_the_results": {"notes": ["Without the coupling, neither edge is a threefold level that lies clear of the other bands, so no split-off energy is given.", "Spins at the valence edge: the band's two branches lie 28 meV apart. The edge lies 0.189 Å⁻¹ from the zone-boundary point k = (0, 0, 0.5), where time reversal makes them meet, and 12 meV higher than the band there. Near that point they part by 2αk, with a linear coefficient α of 0.10 eV Å along [1 0 −1] and next to nothing across it. The spins keep mostly to one axis, roughly along [1 0 3]. Their component along it makes up 94% of their squared length, with each direction of k weighted by its splitting squared. Rashba's pattern makes up 73% of the spins' squared length, with the same weights.", "Spins at the conduction edge: the band's two branches lie 10 meV apart, with their spins roughly along [0 0 1]. The edge is a valley away from the k-points at which time reversal makes them meet, so it has no linear coefficient. Of such points the band comes nearest to the edge at the zone-boundary point k = (1, 0, −0.5), 28 meV higher, near which its branches part by 2αk, with α of 0.07 eV Å roughly along [0 0 1] and next to nothing across it."]}, "run_times": {"this_property": ["r²SCAN+SOC single point with band energies (11 atoms, 60 k-points, with a search for the band edges over many further k-points): 3.3 min on 16 vCPUs (Intel Xeon)."]}}